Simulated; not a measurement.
{"material": "amorphous Si₀.₆Hf₀.₄O₂ on InGaAs₂", "family": "amorphous insulators on silicon, germanium and other cubic channels", "design": {"channel": "InGaAs2", "host": "Si", "guest": "Hf", "share": 0.4, "nitrogen": 0}, "what": "one cell of amorphous Si₀.₆Hf₀.₄O₂", "formula": "Hf14O70Si21", "method": "Quenched from the melt with the learned potential PET-MAD, which also gave the vibrations, and relaxed with its cell in r²SCAN (our DFT code). The gap with vibrations is from one snapshot, so its difference from the gap at rest is noisy. A gap is at Γ. It passes over one filled level for every 20 anions, and up to as many empty ones that are spread over fewer than ten atoms. The optical permittivity is from r²SCAN in VASP.", "check_against_measurements": {"summary": "This method failed its check, against internal photoemission from one group on 12 channels and photoemission from seven groups on silicon. Between channels, a change in the insulator's conduction edge over the channel's valence edge was 0.68 eV off (root mean square), where 0.5 was allowed and predicting no change gives 0.70. A change of insulator was 0.69 eV off for electrons, against 0.64, and 0.87 for holes, against 0.92. Without silica, both were about twice as far off as predicting no change. Against internal photoemission, the conduction edges of insulators other than silica lay 0.5 eV too low on silicon, on average, and 0.5 eV too high on germanium. Barriers for holes were 0.7 eV too high on average, and Al₂O₃'s and HfO₂'s on silicon 0.9 to 2.3 eV too high. Nine of the alloy channels weren't compared, SiGe among them. The channel's gap, which the barrier for electrons subtracts, is unchecked, as are the density, the permittivity and the bonds.", "properties": {}}, "caveats": ["By our own rule, a cell is partly crystallised if its cations' strongest Bragg peak is over half a perfect crystal's. Glassy ones have 0.15 to 0.4 of it, and some lie between.", "The hybrid's gaps of these glasses can miss those of real films by about 2 eV either way. Silica's is 9.9 eV against a measured 8.9 (Afanas'ev and Stesmans, 2000)."], "quench_ps": 13.8, "partly_crystallised": false, "density_g_cm3": 4.402, "optical_permittivity_zz": 2.641, "gap_ev": {"r2scan": 5.438, "hse06": 6.586, "dielectric_dependent_pbe0": 8.659, "dielectric_dependent_pbe0_with_vibrations": 7.984}, "cations": {"Hf": {"anions_around": 5.929, "median_bond_angstrom": 2.085}, "Si": {"anions_around": 4.0, "median_bond_angstrom": 1.623}}, "largest_force_left_ev_angstrom": 0.046, "structure_from_learned_potential": {"lattice_angstrom": [[11.784, 0.0, 0.0], [0.0, 11.784, 0.0], [0.0, 0.0, 11.784]], "sites_fractional": [["O", 0.181, 0.4983, 0.3501], ["Hf", 0.3241, 0.4976, 0.9725], ["Si", 0.389, 0.0415, 0.3487], ["O", 0.4111, 0.435, 0.1377], ["Hf", 0.3139, 0.8374, 0.5214], ["Hf", 0.1623, 0.3191, 0.6896], ["O", 0.0126, 0.943, 0.8867], ["O", 0.3658, 0.1732, 0.0342], ["O", 0.565, 0.1506, 0.9459], ["O", 0.224, 0.3547, 0.0603], ["O", 0.7162, 0.2188, 0.3004], ["O", 0.6734, 0.9024, 0.9622], ["O", 0.7612, 0.1712, 0.7862], ["Si", 0.6047, 0.295, 0.3229], ["O", 0.0066, 0.8007, 0.7162], ["Si", 0.0251, 0.9323, 0.7514], ["Hf", 0.0765, 0.6913, 0.6156], ["Si", 0.1054, 0.3273, 0.9932], ["Hf", 0.8268, 0.6118, 0.7864], ["Hf", 0.4721, 0.2481, 0.8205], ["O", 0.8937, 0.1405, 0.1973], ["O", 0.9075, 0.4149, 0.5074], ["O", 0.374, 0.3626, 0.872], ["O", 0.4689, 0.5767, 0.9942], ["O", 0.5126, 0.2472, 0.2242], ["Hf", 0.3369, 0.2846, 0.1742], ["Si", 0.741, 0.3077, 0.8021], ["O", 0.9309, 0.0065, 0.6843], ["O", 0.359, 0.9668, 0.6439], ["Si", 0.4969, 0.1927, 0.5436], ["O", 0.2088, 0.0077, 0.9737], ["O", 0.5634, 0.2714, 0.4541], ["O", 0.9478, 0.592, 0.8936], ["O", 0.7606, 0.7602, 0.8046], ["O", 0.8169, 0.3805, 0.7098], ["Si", 0.7662, 0.1091, 0.2372], ["O", 0.1289, 0.8052, 0.0169], ["Si", 0.1315, 0.694, 0.0969], ["Si", 0.2699, 0.0444, 0.7208], ["O", 0.1453, 0.7879, 0.4874], ["O", 0.0085, 0.2825, 0.6539], ["O", 0.4133, 0.1171, 0.4617], ["O", 0.5628, 0.6051, 0.1974], ["Si", 0.2535, 0.3984, 0.4112], ["Si", 0.0948, 0.9343, 0.9965], ["O", 0.2623, 0.2976, 0.3203], ["O", 0.5412, 0.6037, 0.4724], ["O", 0.2079, 0.3612, 0.5331], ["O", 0.0194, 0.616, 0.4599], ["Si", 0.9516, 0.5441, 0.0242], ["O", 0.868, 0.1014, 0.9826], ["O", 0.0036, 0.6403, 0.1053], ["O", 0.6823, 0.0807, 0.1254], ["O", 0.328, 0.6747, 0.4408], ["O", 0.4283, 0.9717, 0.0333], ["Si", 0.7301, 0.4536, 0.9863], ["O", 0.5141, 0.995, 0.2956], ["Hf", 0.6468, 0.5935, 0.3442], ["Si", 0.9611, 0.1155, 0.0804], ["O", 0.2245, 0.1655, 0.6828], ["O", 0.3503, 0.106, 0.2336], ["O", 0.9041, 0.6044, 0.6295], ["Si", 0.2803, 0.6056, 0.7047], ["O", 0.0195, 0.4274, 0.0276], ["O", 0.1316, 0.3313, 0.859], ["O", 0.6703, 0.7638, 0.3301], ["O", 0.6334, 0.4253, 0.3148], ["O", 0.1566, 0.5469, 0.6697], ["O", 0.8199, 0.2083, 0.5617], ["O", 0.3831, 0.5603, 0.6254], ["Hf", 0.507, 0.0882, 0.1291], ["Si", 0.5214, 0.5168, 0.1051], ["Si", 0.9005, 0.5513, 0.4976], ["O", 0.6203, 0.4293, 0.0614], ["O", 0.1594, 0.7364, 0.2245], ["O", 0.5844, 0.1037, 0.6102], ["O", 0.6987, 0.932, 0.5525], ["O", 0.6093, 0.334, 0.7864], ["O", 0.2514, 0.7365, 0.6641], ["O", 0.4347, 0.2484, 0.6515], ["O", 0.7593, 0.002, 0.3211], ["O", 0.4912, 0.855, 0.5065], ["O", 0.5464, 0.8252, 0.7713], ["Si", 0.888, 0.3192, 0.6034], ["Hf", 0.7805, 0.0661, 0.6415], ["Hf", 0.7134, 0.0678, 0.9369], ["Si", 0.6651, 0.8515, 0.8363], ["O", 0.8235, 0.5159, 0.066], ["O", 0.6909, 0.9767, 0.7703], ["O", 0.7122, 0.5314, 0.8733], ["O", 0.2998, 0.5885, 0.8344], ["O", 0.7789, 0.3347, 0.9328], ["O", 0.0544, 0.2103, 0.0451], ["Hf", 0.6399, 0.9062, 0.3888], ["Hf", 0.1641, 0.6599, 0.3667], ["O", 0.7991, 0.5883, 0.4207], ["O", 0.3055, 0.9412, 0.3907], ["Hf", 0.5424, 0.936, 0.6442], ["O", 0.0285, 0.9958, 0.0988], ["Si", 0.3363, 0.0511, 0.9718], ["Si", 0.4129, 0.5698, 0.4913], ["O", 0.1589, 0.9638, 0.7268], ["O", 0.3561, 0.0748, 0.8323], ["O", 0.3806, 0.4541, 0.4269], ["O", 0.2166, 0.5992, 0.055]]}, "structure_after_r2scan": {"lattice_angstrom": [[11.901, -0.381, -0.19], [-0.381, 11.952, 0.164], [-0.19, 0.164, 11.178]], "sites_fractional": [["O", 0.1762, 0.4747, 0.3517], ["Hf", 0.3061, 0.4837, 0.9493], ["Si", 0.387, 0.0393, 0.3418], ["O", 0.4173, 0.4327, 0.1129], ["Hf", 0.3052, 0.8383, 0.5168], ["Hf", 0.1837, 0.3113, 0.7132], ["O", 0.0048, 0.9374, 0.8999], ["O", 0.3736, 0.1822, 0.0179], ["O", 0.5723, 0.1481, 0.9531], ["O", 0.223, 0.3574, 0.0661], ["O", 0.7284, 0.2486, 0.3015], ["O", 0.6782, 0.9133, 0.9904], ["O", 0.7625, 0.172, 0.7862], ["Si", 0.6122, 0.3093, 0.3222], ["O", 0.9873, 0.7922, 0.7241], ["Si", 0.0135, 0.925, 0.7578], ["Hf", 0.0651, 0.706, 0.5982], ["Si", 0.0979, 0.3113, 0.0131], ["Hf", 0.853, 0.6516, 0.7899], ["Hf", 0.4671, 0.2434, 0.8298], ["O", 0.8965, 0.1258, 0.2374], ["O", 0.9017, 0.422, 0.4906], ["O", 0.3475, 0.3461, 0.841], ["O", 0.4532, 0.5666, 0.9477], ["O", 0.5203, 0.2516, 0.2204], ["Hf", 0.3458, 0.284, 0.1739], ["Si", 0.7409, 0.3059, 0.794], ["O", 0.9231, 0.998, 0.6856], ["O", 0.3481, 0.9619, 0.6439], ["Si", 0.5062, 0.1835, 0.5428], ["O", 0.1978, 0.0163, 0.9962], ["O", 0.5708, 0.2757, 0.4583], ["O", 0.9677, 0.6025, 0.9034], ["O", 0.7678, 0.7767, 0.8354], ["O", 0.8184, 0.372, 0.6962], ["Si", 0.765, 0.1255, 0.2681], ["O", 0.1225, 0.8063, 0.0361], ["Si", 0.1529, 0.6852, 0.0934], ["Si", 0.2597, 0.0363, 0.7159], ["O", 0.1405, 0.7924, 0.4709], ["O", 0.028, 0.3184, 0.6505], ["O", 0.4168, 0.1129, 0.4578], ["O", 0.5632, 0.6155, 0.1603], ["Si", 0.2671, 0.3964, 0.4193], ["Si", 0.087, 0.9325, 0.0182], ["O", 0.2857, 0.2964, 0.3303], ["O", 0.5414, 0.6299, 0.4629], ["O", 0.2435, 0.3623, 0.5551], ["O", 0.998, 0.63, 0.4311], ["Si", 0.9658, 0.5337, 0.032], ["O", 0.8774, 0.1075, 0.0041], ["O", 0.0341, 0.613, 0.1285], ["O", 0.6873, 0.0897, 0.1463], ["O", 0.3243, 0.6822, 0.4397], ["O", 0.4181, 0.9774, 0.0444], ["Si", 0.7412, 0.4608, 0.973], ["O", 0.5084, 0.9958, 0.2941], ["Hf", 0.6375, 0.6106, 0.3255], ["Si", 0.9639, 0.1065, 0.117], ["O", 0.2152, 0.1546, 0.6775], ["O", 0.3505, 0.1108, 0.2241], ["O", 0.9032, 0.6085, 0.6226], ["Si", 0.2575, 0.5941, 0.6727], ["O", 0.0178, 0.4138, 0.0247], ["O", 0.116, 0.2834, 0.8776], ["O", 0.6692, 0.7812, 0.3169], ["O", 0.6226, 0.4408, 0.3076], ["O", 0.1554, 0.5697, 0.5717], ["O", 0.8463, 0.2039, 0.5572], ["O", 0.3849, 0.5799, 0.6305], ["Hf", 0.5146, 0.0965, 0.1276], ["Si", 0.5202, 0.5228, 0.0679], ["Si", 0.8892, 0.555, 0.4844], ["O", 0.6202, 0.4448, 0.0312], ["O", 0.2115, 0.7067, 0.2225], ["O", 0.5956, 0.0958, 0.6023], ["O", 0.6876, 0.9143, 0.5718], ["O", 0.6083, 0.3258, 0.7836], ["O", 0.2345, 0.7293, 0.6798], ["O", 0.441, 0.2188, 0.6576], ["O", 0.7375, 0.0358, 0.3755], ["O", 0.4816, 0.8582, 0.51], ["O", 0.5496, 0.8231, 0.7946], ["Si", 0.9025, 0.3253, 0.5971], ["Hf", 0.7805, 0.0665, 0.6356], ["Hf", 0.7223, 0.0757, 0.9495], ["Si", 0.6702, 0.8573, 0.861], ["O", 0.8351, 0.5115, 0.0695], ["O", 0.6928, 0.9809, 0.7848], ["O", 0.7417, 0.542, 0.8541], ["O", 0.2266, 0.5091, 0.7824], ["O", 0.7792, 0.3392, 0.931], ["O", 0.0613, 0.2063, 0.1008], ["Hf", 0.6252, 0.9043, 0.3983], ["Hf", 0.1596, 0.6321, 0.3688], ["O", 0.7815, 0.5924, 0.4137], ["O", 0.298, 0.9398, 0.3783], ["Hf", 0.5402, 0.9326, 0.6592], ["O", 0.0222, 0.9861, 0.1257], ["Si", 0.327, 0.0526, 0.9797], ["Si", 0.4156, 0.5892, 0.4892], ["O", 0.1471, 0.9512, 0.7263], ["O", 0.3458, 0.065, 0.8344], ["O", 0.3859, 0.4745, 0.421], ["O", 0.2211, 0.6089, 0.0095]]}, "run_times": ["r²SCAN and HSE06 on the channel's crystal in our DFT code (8 atoms): 279 s on 16 vCPUs (AMD EPYC).", "melt, quench and vibrations of the glass with PET-MAD, 6 runs (105 atoms): 2,410 to 2,754 s each on 4 vCPUs (AMD EPYC).", "r²SCAN relaxation of the glass in our DFT code, 6 runs (105 atoms): 123 to 707 s each on 16 vCPUs (AMD EPYC, Intel Xeon).", "levels of the glass in our DFT code, once with HSE06 and twice with dielectric-dependent PBE0, 6 runs (105 atoms): 325 to 522 s each on 16 vCPUs (AMD EPYC).", "melt and quench of the insulator on the channel with PET-MAD, 10 runs (250 atoms): 879 to 1,473 s each on 16 vCPUs (AMD EPYC, Intel Xeon).", "r²SCAN relaxation of the stack in our DFT code, 10 runs (250 atoms): 295 to 1,118 s each on 16 vCPUs (AMD EPYC, Intel Xeon)."]}